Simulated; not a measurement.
{"formula": "V2Fe3Al3", "space_group": "Immm", "property": "altermagnetism and spin splitting", "method": {"name": "r²SCAN", "program": "our DFT code", "known_error": "Its classing of a given order agreed with a second analysis for all 137 antiferromagnets in our tests, so it is as sure as the calculated order and structure."}, "notes": ["The remaining notes are on the crystal's structure and ground state.", "r²SCAN puts the magnetic metals Cr, Fe and Co too low in energy beside many of their compounds, so one that has been made can seem unstable, most of all where that element is among its competing phases.", "r²SCAN can give a metal moments that are too large, or that the real one lacks, and can choose the wrong order."], "values": {"is_altermagnet": false, "largest_spin_moment_within_a_sphere_μB": 2.15}, "structure": {"cell": {"a": 3.01, "b": 4.163, "c": 16.368}, "sites": [["V", "4i", 0, 0, 0.2577], ["Fe", "2a", 0, 0, 0], ["Fe", "4j", 0.5, 0, 0.372], ["Al", "2c", 0.5, 0.5, 0], ["Al", "4j", 0.5, 0, 0.1211]], "relaxed_in": "r²SCAN", "starting_structure": "a calculated one from the Alexandria database"}, "ground_state": {"method": "r²SCAN", "program": "our DFT code", "energy_above_hull_meV_per_atom": 64, "magnetic_order": "antiferromagnetic"}, "repeats": [{"of": "an analysis of altermagnetism", "report": ["VASP calculated it again in r²SCAN, from its magnetic order and with no atom moved. The largest moment in an atom's sphere is 2.16 μB, where it was 2.15.", "Spin symmetry: it isn't an altermagnet, since a translation takes one spin's atoms to the other's, which makes the two spins' bands the same at every k-point. None of the orders that the ground state searched is one.", "VASP made no search of its own for magnetic orders."], "run_times": {"this_calculation": ["VASP, r²SCAN single point (16 atoms, 24 k-points, spin-polarised, light settings): 43 min on 4 vCPUs (Intel Xeon).", "VASP, r²SCAN single point (16 atoms, 220 k-points, spin-polarised): 1.7 h on 16 vCPUs (Intel Xeon).", "Together these used 29 vCPU-hours."]}}], "notes_on_the_results": {"notes": ["In the calculated order, spins are opposed in all of the Fe2–V pairs at 2.40 Å and in all of the V–V pairs at 2.58 Å. An element's sites are numbered as they come in the structure. The real crystal's pattern can be another.", "It isn't an altermagnet, since a translation takes one spin's atoms to the other's, which makes the two spins' bands the same at every k-point. None of the orders that were searched is one."]}}